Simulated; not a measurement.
{"formula": "GdBiO3", "space_group": "R-3", "property": "orbital make-up of the electronic states", "method": {"name": "r²SCAN, with Löwdin's projections of the states", "program": "our DFT code", "known_error": "In our tests on 61 crystals, our DFT code and VASP agreed within 0.05 eV on a centre and 1 point on a share nine times in ten, but another choice of orbitals often changes a share by 10 to 60% of itself, and typically moves a centre by 0.1 eV, or by 0.3 for an early metal's d and 0.7 for a metal's p."}, "notes": ["Our DFT code projects the states on free atoms' orbitals, made orthogonal by Löwdin's method, and our own script averages over energy, so counts and shares are approximate.", "A shell's centre is the mean energy of the middle 80% of its filled states, over all its element's atoms, and its marks are the means around their 10% and 90% points. Its count includes its share of the bonds, so a formally empty shell has one too.", "What a shell has below the lowest energy that is counted, as in the 2s bands of N, O and F, is left out, so its count can be short.", "r²SCAN puts Gd's filled 4f states about 3 eV too high, and its empty ones too low.", "Energies are from the valence-band top, and states are counted down to −12 eV, or −17 for Bi 6s. A shell may have gaps between its marks, so its centre is a mean and needn't be a level. Weight in a distant band can pull a mark far out, and the centre too.", "The shares of the highest filled and the lowest empty state are means over any states that are degenerate with them. Those within 0.3 eV can differ, since a flatter band nearby can outweigh that state.", "The rest of the states lies in shells that aren't named, such as most elements' outer s, or in no orbital, as between the atoms. Most metals' empty p shells aren't projected on, so their neighbours' counts and shares take in part of that weight.", "The d shell of Gd is wide enough to take in part of the neighbours' states, so its weight in the filled states can be too high.", "These states are calculated without spin–orbit coupling, which would split Bi 6p and Gd 4f.", "The remaining notes are on the crystal's structure and ground state.", "With spin–orbit coupling a gap in r²SCAN is usually too narrow, so it needn't be nearer the real one than the gap without.", "r²SCAN can choose the wrong magnetic order, or give one to a crystal that really has none."], "structure": {"cell": {"a": 6.103, "c": 14.778}, "sites": [["Gd", "6c", 0, 0, 0.1365], ["Bi", "6c", 0, 0, 0.3562], ["O", "18f", 0.0405, 0.2867, 0.7454]], "relaxed_in": "r²SCAN", "starting_structure": "a calculated one from the Alexandria database"}, "values": {"filled_shells": {"Gd 5d": {"electrons_per_atom": 1.2, "centre_eV": -2.83, "lower_mark_eV": -5.1, "upper_mark_eV": -1.3}, "Gd 4f": {"electrons_per_atom": 7.1, "centre_eV": -2.78, "lower_mark_eV": -3.1, "upper_mark_eV": -2.1}, "Bi 6s": {"electrons_per_atom": 1.7, "centre_eV": -8.26, "lower_mark_eV": -9.6, "upper_mark_eV": -0.8}, "Bi 6p": {"electrons_per_atom": 1.4, "centre_eV": -3.56, "lower_mark_eV": -4.5, "upper_mark_eV": -1.6}, "O 2p": {"electrons_per_atom": 4.9, "centre_eV": -2.27, "lower_mark_eV": -4.2, "upper_mark_eV": -0.7}}, "shares_within_0.3_eV_of_the_valence_band_top_percent": {"O 2p": 77, "Bi 6s": 13, "Bi 6p": 4, "Gd 4f": 2, "Gd 5d": 2, "the rest": 2}, "shares_within_0.3_eV_of_the_conduction_band_bottom_percent": {"Bi 6p": 43, "O 2p": 13, "Gd 5d": 12, "Bi 6s": 7, "Gd 4f": 6, "the rest": 20}, "shares_of_the_highest_filled_state_percent": {"O 2p": 81, "Bi 6s": 11, "Bi 6p": 4, "Gd 4f": 2, "Gd 5d": 1, "the rest": 1}, "shares_of_the_lowest_empty_state_percent": {"Bi 6p": 43, "Gd 5d": 13, "O 2p": 12, "Bi 6s": 8, "Gd 4f": 4, "the rest": 20}}, "ground_state": {"method": "r²SCAN", "program": "our DFT code", "energy_above_hull_meV_per_atom": 81, "magnetic_order": "antiferromagnetic"}, "notes_on_the_results": {"notes": ["The remaining notes are on the crystal's structure and ground state.", "Without spin–orbit coupling, a wide gap in r²SCAN of an oxide of Bi is typically within about 10% of the measured edge of absorption."]}, "run_times": {"this_property": ["Our DFT code, r²SCAN single point with density of states (10 atoms, 5×5×5 k-mesh, 11×11×11 k-mesh for the density of states, spin-polarised): 51 s on 16 vCPUs (AMD EPYC)."]}}